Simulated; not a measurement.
{"series": "Core levels after a step on β-Si₃N₄(0001) with 6.0 NH₂ and 6.0 NH per nm²: first HfCl₄ binds at N–H and loses Cl as HCl; then NH₃ replaces the grafted group's Cl with NH₂, releasing HCl (three times); and in this step a precursor of Si binds at the grafted group's N–H and loses Cl as HCl", "what_changes": "the rest of the precursor", "about": "These values are gathered from the members' own records, and the series may have further members that aren't given here. A pair of members is compared in the methods that have both. The methods disagree on it if two put it in opposite orders, each by more than any stated margin, and it's otherwise too close to tell if one is within that margin. Signs are counted likewise. A percentage is null where the mean size is within the margin. Agreement between methods doesn't show that they're right.", "quantities": [{"quantity": "Hf 4f7/2 binding energy from the clean face's vacuum level, in eV", "methods_and_checks": ["Plane-wave PAW DFT in VASP 6.6.1, as the difference of total energies with and without a core hole, corrected on a surface for the hole's periodic images. Each functional takes the same structure, which r²SCAN+rVV10 in our DFT code relaxed, mostly from a learned potential's proposal. Each element's binding energies are tied to one measured line, so the functionals' agreement on their size shows little, and it's their changes between members that test them. The runs have a frozen core, and on our test molecules r²SCAN's 2p shifts of Al, Si, P and S were on average 6 to 7% larger than all-electron PySCF's, by up to 0.6 eV, and some metals' were off by as large a share or more. A small shift whose initial- and final-state parts nearly cancel can be off by a larger one. A member with unlike atoms of an element gives the sort that its note names. Unless the quantity names an element, that atom can be of another element from one member to the next, as the one that binds comes first. Outside metals each face has its own zero, its vacuum level, so a change of binding energy between faces includes that of their potentials, and spectra wouldn't show it as it stands. Members can differ in their site and coverage, and their own records have the known errors."], "members": [{"member": "SiH₂Cl₂", "note": "4f7/2 of Hf in ClH8HfN3Si, bonded to 3 N, and to 4 N of the surface; its own record has a doubt; its sort is unchecked against measurements", "r²SCAN": 19.64, "HSE06": 19.59, "PBEsol": 19.26}, {"member": "Si₂Cl₆", "note": "4f7/2 of Hf in Cl5H5HfN3Si2, bonded to 3 N, and to 4 N of the surface; its own record has a doubt; its sort is unchecked against measurements", "r²SCAN": 19.45, "HSE06": 19.39, "PBEsol": 19.08}], "agreement": {"margin": 0.1, "all methods": {"on_each_member's_sign": {"agree": 2, "disagree": 0}, "on_each_pair's_order": {"agree": 1, "disagree": 0}}, "HSE06 against r²SCAN": {"on_each_member's_sign": {"agree": 2, "disagree": 0}, "on_each_pair's_order": {"agree": 1, "disagree": 0}, "mean_difference": -0.055, "mean_absolute_difference_as_percent_of_the_mean_size": 0.3, "mean_absolute_difference_in_changes_between_members_as_percent_of_their_mean_size": 5.3}, "PBEsol against r²SCAN": {"on_each_member's_sign": {"agree": 2, "disagree": 0}, "on_each_pair's_order": {"agree": 1, "disagree": 0}, "mean_difference": -0.375, "mean_absolute_difference_as_percent_of_the_mean_size": 1.9, "mean_absolute_difference_in_changes_between_members_as_percent_of_their_mean_size": 5.3}}}, {"quantity": "Si 2p3/2 binding energy from the clean face's vacuum level, in eV", "methods_and_checks": ["Plane-wave PAW DFT in VASP 6.6.1, as the difference of total energies with and without a core hole, corrected on a surface for the hole's periodic images. Each functional takes the same structure, which r²SCAN+rVV10 in our DFT code relaxed, mostly from a learned potential's proposal. Each element's binding energies are tied to one measured line, so the functionals' agreement on their size shows little, and it's their changes between members that test them. The runs have a frozen core, and on our test molecules r²SCAN's 2p shifts of Al, Si, P and S were on average 6 to 7% larger than all-electron PySCF's, by up to 0.6 eV, and some metals' were off by as large a share or more. A small shift whose initial- and final-state parts nearly cancel can be off by a larger one. A member with unlike atoms of an element gives the sort that its note names. Unless the quantity names an element, that atom can be of another element from one member to the next, as the one that binds comes first. Outside metals each face has its own zero, its vacuum level, so a change of binding energy between faces includes that of their potentials, and spectra wouldn't show it as it stands. Members can differ in their site and coverage, and their own records have the known errors."], "members": [{"member": "SiH₂Cl₂", "note": "2p3/2 of Si in ClH8HfN3Si, bonded to 2 H, 2 N and Cl; its own record has a doubt; its sort is unchecked against measurements", "r²SCAN": 105.53, "HSE06": 105.6, "PBEsol": 105.4}, {"member": "Si₂Cl₆", "note": "2p3/2 of Si in Cl5H5HfN3Si2, bonded to 2 N, 2 Cl and Si; its own record has a doubt; its sort is unchecked against measurements", "r²SCAN": 104.92, "HSE06": 105.01, "PBEsol": 104.83}], "agreement": {"margin": 0.1, "all methods": {"on_each_member's_sign": {"agree": 2, "disagree": 0}, "on_each_pair's_order": {"agree": 1, "disagree": 0}}, "HSE06 against r²SCAN": {"on_each_member's_sign": {"agree": 2, "disagree": 0}, "on_each_pair's_order": {"agree": 1, "disagree": 0}, "mean_difference": 0.08, "mean_absolute_difference_as_percent_of_the_mean_size": 0.1, "mean_absolute_difference_in_changes_between_members_as_percent_of_their_mean_size": 3.3}, "PBEsol against r²SCAN": {"on_each_member's_sign": {"agree": 2, "disagree": 0}, "on_each_pair's_order": {"agree": 1, "disagree": 0}, "mean_difference": -0.11, "mean_absolute_difference_as_percent_of_the_mean_size": 0.1, "mean_absolute_difference_in_changes_between_members_as_percent_of_their_mean_size": 6.6}}}, {"quantity": "Cl 2p3/2 binding energy from the clean face's vacuum level, in eV", "methods_and_checks": ["Plane-wave PAW DFT in VASP 6.6.1, as the difference of total energies with and without a core hole, corrected on a surface for the hole's periodic images. Each functional takes the same structure, which r²SCAN+rVV10 in our DFT code relaxed, mostly from a learned potential's proposal. Each element's binding energies are tied to one measured line, so the functionals' agreement on their size shows little, and it's their changes between members that test them. The runs have a frozen core, and on our test molecules r²SCAN's 2p shifts of Al, Si, P and S were on average 6 to 7% larger than all-electron PySCF's, by up to 0.6 eV, and some metals' were off by as large a share or more. A small shift whose initial- and final-state parts nearly cancel can be off by a larger one. A member with unlike atoms of an element gives the sort that its note names. Unless the quantity names an element, that atom can be of another element from one member to the next, as the one that binds comes first. Outside metals each face has its own zero, its vacuum level, so a change of binding energy between faces includes that of their potentials, and spectra wouldn't show it as it stands. Members can differ in their site and coverage, and their own records have the known errors."], "members": [{"member": "SiH₂Cl₂", "note": "2p3/2 of Cl in ClH8HfN3Si, bonded to Si; its own record has a doubt; its sort is unchecked against measurements", "r²SCAN": 202.14, "HSE06": 202.1, "PBEsol": 202.18}, {"member": "Si₂Cl₆", "note": "2p3/2 of Cl in Cl5H5HfN3Si2, bonded to Si; the mean of 1 at 201.25 and 4 at 203.37 in r²SCAN; its own record has a doubt; its sort is unchecked against measurements", "r²SCAN": 202.94, "HSE06": 202.92, "PBEsol": 202.93}], "agreement": {"margin": 0.1, "all methods": {"on_each_member's_sign": {"agree": 2, "disagree": 0}, "on_each_pair's_order": {"agree": 1, "disagree": 0}}, "HSE06 against r²SCAN": {"on_each_member's_sign": {"agree": 2, "disagree": 0}, "on_each_pair's_order": {"agree": 1, "disagree": 0}, "mean_difference": -0.03, "mean_absolute_difference_as_percent_of_the_mean_size": 0.0, "mean_absolute_difference_in_changes_between_members_as_percent_of_their_mean_size": 2.5}, "PBEsol against r²SCAN": {"on_each_member's_sign": {"agree": 2, "disagree": 0}, "on_each_pair's_order": {"agree": 1, "disagree": 0}, "mean_difference": 0.015, "mean_absolute_difference_as_percent_of_the_mean_size": 0.0, "mean_absolute_difference_in_changes_between_members_as_percent_of_their_mean_size": 6.3}}}, {"quantity": "N 1s binding energy from the clean face's vacuum level, in eV", "methods_and_checks": ["Plane-wave PAW DFT in VASP 6.6.1, as the difference of total energies with and without a core hole, corrected on a surface for the hole's periodic images. Each functional takes the same structure, which r²SCAN+rVV10 in our DFT code relaxed, mostly from a learned potential's proposal. Each element's binding energies are tied to one measured line, so the functionals' agreement on their size shows little, and it's their changes between members that test them. The runs have a frozen core, and on our test molecules r²SCAN's 2p shifts of Al, Si, P and S were on average 6 to 7% larger than all-electron PySCF's, by up to 0.6 eV, and some metals' were off by as large a share or more. A small shift whose initial- and final-state parts nearly cancel can be off by a larger one. A member with unlike atoms of an element gives the sort that its note names. Unless the quantity names an element, that atom can be of another element from one member to the next, as the one that binds comes first. Outside metals each face has its own zero, its vacuum level, so a change of binding energy between faces includes that of their potentials, and spectra wouldn't show it as it stands. Members can differ in their site and coverage, and their own records have the known errors."], "members": [{"member": "SiH₂Cl₂", "note": "1s of N in ClH8HfN3Si, bonded to 2 H and Hf; its own record has a doubt; its sort is unchecked against measurements", "r²SCAN": 401.12, "HSE06": 401.12, "PBEsol": 401.18}, {"member": "Si₂Cl₆", "note": "1s of N in Cl5H5HfN3Si2, bonded to 2 H and Hf; its own record has a doubt; its sort is unchecked against measurements", "r²SCAN": 401.26, "HSE06": 401.25, "PBEsol": 401.33}], "agreement": {"margin": 0.1, "all methods": {"on_each_member's_sign": {"agree": 2, "disagree": 0}, "on_each_pair's_order": {"agree": 1, "disagree": 0}}, "HSE06 against r²SCAN": {"on_each_member's_sign": {"agree": 2, "disagree": 0}, "on_each_pair's_order": {"agree": 1, "disagree": 0}, "mean_difference": -0.005, "mean_absolute_difference_as_percent_of_the_mean_size": 0.0, "mean_absolute_difference_in_changes_between_members_as_percent_of_their_mean_size": 7.1}, "PBEsol against r²SCAN": {"on_each_member's_sign": {"agree": 2, "disagree": 0}, "on_each_pair's_order": {"agree": 1, "disagree": 0}, "mean_difference": 0.065, "mean_absolute_difference_as_percent_of_the_mean_size": 0.0, "mean_absolute_difference_in_changes_between_members_as_percent_of_their_mean_size": 7.1}}}, {"quantity": "shift from the substrate's own line, of a surface atom that the species has changed, in eV", "methods_and_checks": ["Plane-wave PAW DFT in VASP 6.6.1, as the difference of total energies with and without a core hole, corrected on a surface for the hole's periodic images. Each functional takes the same structure, which r²SCAN+rVV10 in our DFT code relaxed, mostly from a learned potential's proposal. Each element's binding energies are tied to one measured line, so the functionals' agreement on their size shows little, and it's their changes between members that test them. The runs have a frozen core, and on our test molecules r²SCAN's 2p shifts of Al, Si, P and S were on average 6 to 7% larger than all-electron PySCF's, by up to 0.6 eV, and some metals' were off by as large a share or more. A small shift whose initial- and final-state parts nearly cancel can be off by a larger one. A member with unlike atoms of an element gives the sort that its note names. Unless the quantity names an element, that atom can be of another element from one member to the next, as the one that binds comes first. Outside metals each face has its own zero, its vacuum level, so a change of binding energy between faces includes that of their potentials, and spectra wouldn't show it as it stands. Members can differ in their site and coverage, and their own records have the known errors."], "members": [{"member": "SiH₂Cl₂", "note": "1s of surface N bonded to H and Si, and to Hf of the species; its own record has a doubt; its sort is unchecked against measurements", "r²SCAN": 0.05, "HSE06": 0.04, "PBEsol": 0.06}, {"member": "Si₂Cl₆", "note": "1s of surface N bonded to 2 Si, and to Hf of the species; its own record has a doubt; its sort is unchecked against measurements", "r²SCAN": -0.72, "HSE06": -0.69, "PBEsol": -0.68}], "agreement": {"margin": 0.1, "all methods": {"on_each_member's_sign": {"agree": 1, "disagree": 0, "too_close_to_tell": 1}, "on_each_pair's_order": {"agree": 1, "disagree": 0}}, "HSE06 against r²SCAN": {"on_each_member's_sign": {"agree": 1, "disagree": 0, "too_close_to_tell": 1}, "on_each_pair's_order": {"agree": 1, "disagree": 0}, "mean_difference": 0.01, "mean_absolute_difference_as_percent_of_the_mean_size": 5.2, "mean_absolute_difference_in_changes_between_members_as_percent_of_their_mean_size": 5.2}, "PBEsol against r²SCAN": {"on_each_member's_sign": {"agree": 1, "disagree": 0, "too_close_to_tell": 1}, "on_each_pair's_order": {"agree": 1, "disagree": 0}, "mean_difference": 0.025, "mean_absolute_difference_as_percent_of_the_mean_size": 6.5, "mean_absolute_difference_in_changes_between_members_as_percent_of_their_mean_size": 3.9}}}]}